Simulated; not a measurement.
{"formula": "Sr5Al2Bi", "space_group": "I4/mcm", "property": "Bader charges", "method": {"name": "r²SCAN, with Bader's analysis of the density", "program": "our DFT code", "known_error": "In our tests on over 100 crystals, our DFT code's and VASP's mean charges of an element differed by 0.01 e in the median, and by about 0.3 e at most, in perchlorates, where our DFT code's match a calculation with all the electrons."}, "notes": ["A Bader charge is not an oxidation state: in a salt it's usually smaller, and in an alloy it also counts how the atoms share the space.", "Our own script averages the atoms' charges, and gives any maximum of the density on a bond between two like atoms of a non-metal or metalloid to those atoms.", "Electrons between the atoms, as in an electride, count as an atom's unless the density has a maximum there.", "The values leave out spin–orbit coupling."], "caution": "The crystal's structure or ground state is in some doubt; see the notes after the results.", "values": {"mean_charges_e": {"Sr": 1.22, "Al": -1.87, "Bi": -2.24}, "mean_basin_volumes_Å3": {"Sr": 25.6, "Al": 49.8, "Bi": 68.1}, "electrons_outside_the_atoms_per_formula_unit": 0.11}, "structure": {"cell": {"a": 8.696, "c": 15.819}, "sites": [["Sr", "4c", 0, 0, 0], ["Sr", "16l", 0.1752, 0.6752, 0.1411], ["Al", "8h", 0.3924, 0.8924, 0], ["Bi", "4a", 0, 0, 0.25]], "relaxed_in": "r²SCAN", "starting_structure": "a calculated one from the Alexandria database"}, "ground_state": {"method": "r²SCAN", "program": "our DFT code", "energy_above_hull_meV_per_atom": 26, "magnetic_order": "ferromagnetic", "kind_of_order_is_decided_in_this_method": false}, "notes_on_the_results": {"notes": ["The density has maxima away from the nuclei, whose 0.11 electrons per formula unit belong to no atom.", "The remaining notes are on the crystal's structure and ground state.", "The magnetic order is undecided, since the lowest states are too close to rank with confidence. DFT often gives a metal weak moments that the real one lacks, so this one's may not be real."]}, "run_times": {"this_property": ["Our DFT code, r²SCAN single point with Bader charges (16 atoms, 144 k-points, spin-polarised): 46 s on 16 vCPUs (AMD EPYC)."]}}